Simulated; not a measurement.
{"series": "Binding of C₂O₄²⁻, to give Au(III) with n × oxalate, at a net charge of +3 − 2n", "what_changes": "the number of ligands, n", "about": "These values are gathered from the members' own records, and the series may have further members that aren't given here. A pair of members is compared in the methods that have both. The methods disagree on it if two put it in opposite orders, each by more than any stated margin, and it's otherwise too close to tell if one is within that margin. Signs are counted likewise. A percentage is null where the mean size is within the margin. Agreement between methods doesn't show that they're right.", "quantities": [{"quantity": "log₁₀ K of binding, with 12 outer waters", "methods_and_checks": ["Single points in def2-TZVPD and SMD water, with any CCSD(T) in a local approximation (DLPNO) and near its basis limit, on B3LYP-D4's structures and vibrations of the lowest forms that a learned potential proposed, at 25 °C. Any CCSD(T) has ωB97M-V's outer waters. All methods share their arrangements, which scatter by about 6 kJ/mol a solute, so small differences between members may be chance. Against 553 binding constants that were measured, or follow from measured constants, ωB97M-V's values with 12 outer waters were 2.5 powers of ten off on average (50% of their mean size), with a mean error of +1.8. The other methods' average misses were: PBE0-D3(BJ) 3.3, r²SCAN-D4 2.9, CCSD(T) 2.5 (on 131). Between like-charged cases that differ only in the ion or the ligand, the 2741 changes were off by 67% of their measured mean size, and 92% of the 1754 of a power of ten or more had the right sign. Within one oxidation state, the 2708 changes were off by 67% of their measured mean size, and 92% of the 1736 of a power of ten or more had the right sign. The check of ωB97M-V, whose marks were 2 powers of ten, 50% and 85%, was missed."], "members": [{"member": "n = 1", "note": "[Au(H₂O)₄]³⁺ + C₂O₄²⁻ ⇌ [Au(C₂O₄)(H₂O)₂]⁺ + 2 H₂O.", "ωB97M-V": 12.6, "PBE0-D3(BJ)": 13.8, "r²SCAN-D4": 13.6, "CCSD(T)": 19.9}, {"member": "n = 2", "note": "[Au(C₂O₄)(H₂O)₂]⁺ + C₂O₄²⁻ ⇌ [Au(C₂O₄)₂]⁻ + 2 H₂O.", "ωB97M-V": 8.8, "PBE0-D3(BJ)": 6.2, "r²SCAN-D4": 7.3, "CCSD(T)": 9.4}], "agreement": {"margin": 0.5, "all methods": {"on_each_member's_sign": {"agree": 2, "disagree": 0}, "on_each_pair's_order": {"agree": 1, "disagree": 0}}, "PBE0-D3(BJ) against ωB97M-V": {"on_each_member's_sign": {"agree": 2, "disagree": 0}, "on_each_pair's_order": {"agree": 1, "disagree": 0}, "mean_difference": -0.7, "mean_absolute_difference_as_percent_of_the_mean_size": 17.8, "mean_absolute_difference_in_changes_between_members_as_percent_of_their_mean_size": 100.0}, "r²SCAN-D4 against ωB97M-V": {"on_each_member's_sign": {"agree": 2, "disagree": 0}, "on_each_pair's_order": {"agree": 1, "disagree": 0}, "mean_difference": -0.25, "mean_absolute_difference_as_percent_of_the_mean_size": 11.7, "mean_absolute_difference_in_changes_between_members_as_percent_of_their_mean_size": 65.8}, "CCSD(T) against ωB97M-V": {"on_each_member's_sign": {"agree": 2, "disagree": 0}, "on_each_pair's_order": {"agree": 1, "disagree": 0}, "mean_difference": 3.95, "mean_absolute_difference_as_percent_of_the_mean_size": 36.9, "mean_absolute_difference_in_changes_between_members_as_percent_of_their_mean_size": 176.3}}}, {"quantity": "log₁₀ K of binding, with no outer waters", "methods_and_checks": ["Single points in def2-TZVPD and SMD water, with any CCSD(T) in a local approximation (DLPNO) and near its basis limit, on B3LYP-D4's structures and vibrations of the lowest forms that a learned potential proposed, at 25 °C. Each species' form was chosen by ωB97M-V, allowing for outer waters, and so needn't be its lowest without them, or in another method. Against 553 binding constants that were measured, or follow from measured constants, ωB97M-V's values with no outer waters were 9.3 powers of ten off on average (185% of their mean size), with a mean error of +9.3. The other methods' average misses were: PBE0-D3(BJ) 10.0, r²SCAN-D4 10.1, LC-ωPBE-D3(BJ) 10.4, CCSD(T) 9.1 (on 188). Between like-charged cases that differ only in the ion or the ligand, the 2741 changes were off by 121% of their measured mean size, and 93% of the 1754 of a power of ten or more had the right sign. Within one oxidation state, the 2708 changes were off by 120% of their measured mean size, and 93% of the 1736 of a power of ten or more had the right sign. The check of ωB97M-V, whose marks were 2 powers of ten, 50% and 85%, was missed."], "members": [{"member": "n = 1", "note": "[Au(H₂O)₄]³⁺ + C₂O₄²⁻ ⇌ [Au(C₂O₄)(H₂O)₂]⁺ + 2 H₂O.", "ωB97M-V": 40.2, "PBE0-D3(BJ)": 41.9, "r²SCAN-D4": 44.0, "LC-ωPBE-D3(BJ)": 40.1, "CCSD(T)": 47.5}, {"member": "n = 2", "note": "[Au(C₂O₄)(H₂O)₂]⁺ + C₂O₄²⁻ ⇌ [Au(C₂O₄)₂]⁻ + 2 H₂O.", "ωB97M-V": 28.3, "PBE0-D3(BJ)": 29.4, "r²SCAN-D4": 30.3, "LC-ωPBE-D3(BJ)": 28.9, "CCSD(T)": 29.0}], "agreement": {"margin": 0.5, "all methods": {"on_each_member's_sign": {"agree": 2, "disagree": 0}, "on_each_pair's_order": {"agree": 1, "disagree": 0}}, "PBE0-D3(BJ) against ωB97M-V": {"on_each_member's_sign": {"agree": 2, "disagree": 0}, "on_each_pair's_order": {"agree": 1, "disagree": 0}, "mean_difference": 1.4, "mean_absolute_difference_as_percent_of_the_mean_size": 4.1, "mean_absolute_difference_in_changes_between_members_as_percent_of_their_mean_size": 5.0}, "r²SCAN-D4 against ωB97M-V": {"on_each_member's_sign": {"agree": 2, "disagree": 0}, "on_each_pair's_order": {"agree": 1, "disagree": 0}, "mean_difference": 2.9, "mean_absolute_difference_as_percent_of_the_mean_size": 8.5, "mean_absolute_difference_in_changes_between_members_as_percent_of_their_mean_size": 15.1}, "LC-ωPBE-D3(BJ) against ωB97M-V": {"on_each_member's_sign": {"agree": 2, "disagree": 0}, "on_each_pair's_order": {"agree": 1, "disagree": 0}, "mean_difference": 0.25, "mean_absolute_difference_as_percent_of_the_mean_size": 1.0, "mean_absolute_difference_in_changes_between_members_as_percent_of_their_mean_size": 5.9}, "CCSD(T) against ωB97M-V": {"on_each_member's_sign": {"agree": 2, "disagree": 0}, "on_each_pair's_order": {"agree": 1, "disagree": 0}, "mean_difference": 4.0, "mean_absolute_difference_as_percent_of_the_mean_size": 11.7, "mean_absolute_difference_in_changes_between_members_as_percent_of_their_mean_size": 55.5}}}, {"quantity": "the product's shortest bond from the centre to that ligand, in Å", "methods_and_checks": ["B3LYP-D4 in C-PCM water, with no outer waters. Each species' form was chosen by ωB97M-V, allowing for outer waters, and so needn't be its lowest without them, or in another method."], "members": [{"member": "n = 1", "note": "In [Au(C₂O₄)(H₂O)₂]⁺.", "B3LYP-D4": 1.976}, {"member": "n = 2", "note": "In [Au(C₂O₄)₂]⁻.", "B3LYP-D4": 2.007}]}]}